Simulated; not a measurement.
{"material": "amorphous Al₆₀Si₄₀ oxide", "nominal_atomic_percent": {"Al": 22.22, "O": 62.96, "Si": 14.81}, "how_its_cells_were_made": "The learned potential PET-MAD-S 1.6 cooled 6 melts of about 99 atoms (starting temperature 3500 to 4400 K) at 78 to 97 K/ps, with its pressure corrected to DFT's, to 45% of their starting temperature, and then to 300 K in a few ps. VASP, in r²SCAN+rVV10 without spin, then relaxed each glass's atoms and volume at 0 K. Springs kept the hot anions from pairing. So fast a quench leaves more disorder than a real glass has, and the composition may really crystallise or unmix.", "cell": "Number 4 of 6. One cell's values scatter about the glass's.", "atoms_in_the_cell": {"Al": 22, "O": 63, "Si": 15}, "structure": {"method": "A learned potential's quench, last relaxed in r²SCAN+rVV10 by our DFT code.", "cubic_cell_side_angstrom": 10.844, "positions_angstrom": {"Al": [[6.89, 2.57, 3.12], [1.23, 3.86, 9.49], [4.16, 5.51, 0.75], [5.88, 2.58, 5.64], [3.66, 9.07, 7.98], [0.95, 5.17, 1.34], [5.45, 10.76, 9.62], [8.81, 10.03, 6.95], [0.64, 0.31, 3.0], [10.68, 0.7, 9.43], [0.72, 1.96, 5.65], [0.75, 10.05, 7.43], [2.45, 7.06, 10.32], [9.87, 7.38, 0.04], [10.4, 3.3, 3.27], [4.69, 0.93, 1.27], [1.47, 9.49, 10.44], [5.48, 8.44, 0.32], [9.22, 4.25, 10.57], [3.1, 9.54, 2.57], [9.98, 3.45, 7.83], [2.52, 10.34, 5.47]], "O": [[4.32, 7.11, 0.02], [8.43, 0.45, 1.09], [4.18, 10.79, 5.38], [10.59, 7.37, 4.69], [8.67, 6.23, 3.26], [10.59, 10.46, 10.83], [1.96, 10.24, 3.78], [8.89, 4.59, 8.7], [2.89, 3.12, 8.59], [2.43, 5.77, 0.77], [3.57, 2.18, 1.96], [10.75, 2.48, 9.15], [3.0, 5.04, 6.78], [9.97, 2.57, 6.29], [6.92, 0.85, 9.8], [6.12, 1.29, 4.32], [7.46, 9.06, 7.3], [1.08, 1.25, 1.59], [0.11, 4.64, 10.67], [9.53, 7.1, 9.21], [1.05, 6.88, 6.9], [7.09, 6.61, 8.25], [5.93, 6.54, 4.04], [9.29, 6.36, 6.75], [4.41, 1.53, 10.36], [10.57, 4.71, 4.32], [4.46, 10.78, 2.79], [1.33, 10.66, 9.01], [6.18, 7.92, 1.83], [10.18, 10.15, 2.63], [4.93, 7.95, 7.5], [0.25, 1.81, 3.98], [9.85, 0.07, 8.05], [0.13, 6.38, 2.24], [8.28, 2.84, 10.75], [1.22, 3.69, 2.29], [8.97, 8.61, 0.83], [10.29, 8.9, 6.76], [6.26, 8.81, 9.61], [6.37, 1.82, 1.54], [4.48, 5.09, 2.39], [2.16, 2.75, 6.0], [1.07, 0.36, 6.12], [0.62, 4.4, 7.77], [9.45, 3.98, 1.93], [8.54, 2.5, 3.94], [0.76, 7.79, 10.74], [8.7, 0.3, 5.6], [6.11, 9.3, 4.16], [5.87, 3.73, 4.25], [2.3, 9.24, 6.81], [4.7, 2.94, 6.76], [6.98, 4.51, 2.34], [5.09, 10.2, 0.44], [2.1, 5.7, 9.14], [4.45, 10.56, 8.28], [2.37, 9.72, 1.06], [4.56, 4.22, 10.46], [3.93, 8.17, 3.23], [7.44, 2.56, 6.36], [2.22, 3.01, 10.81], [2.69, 8.53, 9.38], [8.64, 5.82, 0.51]], "Si": [[2.07, 2.47, 1.57], [5.72, 5.1, 3.34], [7.51, 1.49, 0.28], [10.48, 7.36, 6.29], [9.5, 10.07, 1.18], [8.61, 1.88, 5.5], [1.73, 5.63, 7.57], [3.22, 3.43, 6.96], [5.54, 7.99, 3.31], [10.27, 6.17, 3.68], [8.64, 6.22, 8.25], [3.74, 2.94, 10.04], [6.4, 8.12, 8.1], [5.26, 10.7, 4.21], [8.42, 5.24, 2.03]]}}, "density": {"method": "The volume that VASP's r²SCAN+rVV10 gave after the learned potential's quench.", "known_error": "It was 4% from the measured density (root mean square) in 45 oxide glasses and dense films.", "g_per_cm3": 2.63}, "thermal_conductivity": {"method": "Calculated by the harmonic theory of Allen and Feldman, in r²SCAN+rVV10 without spin, by our plane-wave PAW DFT code. That relaxed the cell's atoms again at its volume, to 0.003 eV/Å, and found its force constants by perturbation theory, at 500 eV and Γ. They were interpolated to 4×4×4 wavevectors, with the long-ranged forces of the Born charges. A mode's diffusivity sums its couplings to the others by the heat flux, and we gave that sum's delta function a Gaussian's standard deviation of 1.5 meV, which is four spacings of the lower half of the modes. The modes have Bose–Einstein statistics, and the structure is frozen at every temperature. Anharmonicity, the long free paths of sound waves, any electrons' heat and a film's interfaces are left out.", "known_error": "It usually reads low, and it failed its check on films. For about 55 bulk oxide glasses at room temperature, it gave a median 0.8 of the measured value, and 0.65 to 1.1 for eight in ten. About a quarter of those were measured as diffusivities, which we multiplied by our own heat capacities. For 19 oxide and nitride films the median was 0.8 too, but that range was 0.5 to 1.6, and it predicted the changes between one laboratory's films no better than assuming none. In–Zn and In–Ga–Zn oxides read 0.45 to 0.75, and no oxide of Hf or Zr could be checked. Other temperatures are nearly unchecked, and the cold values can be much lower still, as Si₃N₄'s was at 100 K.", "at_300_k_w_per_m_k": 0.988, "along_x_y_and_z_at_300_k_w_per_m_k": [0.967, 1.09, 0.901], "by_temperature_w_per_m_k": {"100 K": 0.428, "150 K": 0.636, "200 K": 0.79, "250 K": 0.903, "300 K": 0.988, "400 K": 1.1, "500 K": 1.17, "600 K": 1.21}}, "dielectric_response": {"method": "Perturbation theory in r²SCAN+rVV10 by our DFT code, on a shifted 2×2×2 mesh, with the ions' part from the harmonic modes at Γ. One soft mode can dominate that part in a cell.", "known_error": "These weren't themselves checked against measurements. In 356 oxide cells both constants were a median 2% above those of a method in VASP, whose static constant erred by about 25% against measured oxides. That one was 1.6 to 1.8 times too high for five of nine films with much La or Zr, and only 0.4 to 0.6 of the four highest measured constants, those of Nb₂O₅, SrTa₂O₆, LaLuO₃ and a bismuth borate.", "electronic_dielectric_constant": 2.44, "static_dielectric_constant": 5.96, "mean_born_charges_e": {"Al": 2.7, "O": -1.68, "Si": 3.11}}, "run_times": ["r²SCAN+rVV10 relaxation, perturbation theory with a field and Allen–Feldman sums in our DFT code (100 atoms): 316 s on 16 vCPUs (AMD EPYC)."]}